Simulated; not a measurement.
{"formula": "AgPd(SO4)2", "space_group": "P-1", "property": "refractive index and optical absorption", "method": {"name": "r²SCAN by independent particles, moved to HSE06's gap, without excitons, local fields, phonons or spin–orbit coupling", "program": "dft", "known_error": "We have no test on magnets, and in our tests on 54 other crystals with direct gaps over 1.2 eV, it missed the refractive index measured below the gap by 3% on average."}, "notes": ["The onsets share the error of HSE06's gap. In our one test on a magnet of a 4d or 5d metal HSE06's gap was about 2 eV wider than the measured one, and in 44 magnetic insulators of 3d metals it missed by 0.7 eV on average.", "The remaining notes are on the crystal's structure and ground state.", "r²SCAN can choose the wrong magnetic order, or give one to a crystal that really has none."], "caution": "Some of these results are doubtful; see the notes after them.", "values": {"refractive_index_at_long_wavelengths": 2.1, "electronic_permittivity": 4.39, "refractive_index_at_589_nm": 2.31, "refractive_index_at_589_nm_by_polarisation": {"at 41° from b": 2.18, "at 9° from a": 2.32, "at 22° from c": 2.43}, "birefringence_at_long_wavelengths": 0.181, "birefringence_at_589_nm": 0.246, "abbe_number": null, "onset_of_direct_absorption_at_1_per_μm_eV": 2.36, "onset_above_band_gap_eV": 0.15, "onset_of_direct_absorption_at_10_per_μm_eV": 2.73, "direct_absorption_at_589_nm_per_μm": 0, "efficiency_of_an_ideal_solar_cell_0.5_μm_thick_by_direct_absorption_percent": 13.6}, "structure": {"cell": {"a": 4.663, "b": 4.756, "c": 7.794, "alpha": 75.55, "beta": 73, "gamma": 60.92}, "sites": [["Ag", "1a", 0, 0, 0], ["Pd", "1h", 0.5, 0.5, 0.5], ["S", "2i", 0.2344, 0.2517, 0.259], ["O", "2i", 0.0894, 0.4709, 0.6693], ["O", "2i", 0.2119, 0.9429, 0.318], ["O", "2i", 0.3078, 0.3185, 0.0626], ["O", "2i", 0.4873, 0.766, 0.671]], "relaxed_in": "r²SCAN", "starting_structure": "a calculated one from the Alexandria database"}, "ground_state": {"method": "r²SCAN", "program": "dft", "energy_above_hull_meV_per_atom": 18, "magnetic_order": "antiferromagnetic"}, "notes_on_the_results": {"notes": ["Every transition is moved up by 1.28 eV, which makes the least direct gap 2.28 eV, as in HSE06. The band gap in HSE06 is 2.21 eV, and without phonons nothing is absorbed between the two.", "The transition across r²SCAN's least direct gap is forbidden or nearly so: its Kane energy 2|p|²/m is under 0.01 eV. No transition at that point up to 3.0 eV higher has a mean Kane energy of 1 eV.", "Some polarisation reaches 1 per μm at 2.31 eV, and at 2.60 eV all of them do, a spread of 0.29 eV. The first polarisation lies at 41° from a and the last at 40° from a, 58° apart. In between, the strongest absorption falls back to 1.2 per μm, at 2.54 eV.", "Up to 9 eV, the mean ε₂, smoothed by 0.1 eV, has peaks of 4.0 at 3.0 eV and 2.7 at 5.7 eV.", "The mean index rises by 0.3746 from 656 to 486 nm, for an Abbe number of 3.5, which doesn't count, since the crystal absorbs at or near those wavelengths.", "Sunlight (AM1.5G) offers 10.5 mA/cm² above the band gap of 2.21 eV, of which a film 500 nm thick on a mirror, with no reflection at its front, absorbs 7.8 by direct transitions. With only the radiative loss of a perfect absorber with that gap, a film's efficiency would be 13.6%. That is as uncertain as the absorption near the edge.", "The shift exceeds the gap that it corrects, so the strength of the absorption near the edge is uncertain. Where that absorption is strong, the index is uncertain too, even at long wavelengths. In a magnet one shift for all transitions is crude, and those within an ion's own shell, which colour many such crystals, are missing.", "The remaining notes are on the crystal's structure and ground state.", "The crystal's relaxation began in space group R-3 with 12 atoms in the primitive cell, and didn't keep that symmetry.", "Without a U, the gap in r²SCAN of a compound with moments on an open d shell can be several times too narrow."]}, "run_times": {"this_property": ["HSE06 single point with band energies (24 atoms, 30 k-points, bands at 8 k-points, spin-polarised): 55 s on 16 vCPUs (AMD EPYC).", "r²SCAN single point with independent-particle optics (24 atoms, 144 k-points, 173 bands, k·p interpolation between the k-points, spin-polarised): 1.7 min on 16 vCPUs (AMD EPYC).", "r²SCAN single point with independent-particle optics (24 atoms, 144 k-points, 1 k-point for the optics, 41 empty bands, spin-polarised): 38 s on 16 vCPUs (AMD EPYC).", "Together these used 52 vCPU-minutes."]}}